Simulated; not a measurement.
{"formula": "HfHSeI", "space_group": "R3m", "property": "Bader charges", "method": {"name": "r²SCAN+rVV10, with Bader's analysis of the density", "program": "our DFT code", "known_error": "In our tests on over 100 crystals, our DFT code's and VASP's mean charges of an element differed by 0.01 e in the median, and by about 0.3 e at most, in perchlorates, where our DFT code's match a calculation with all the electrons."}, "notes": ["A Bader charge is not an oxidation state: in a salt it's usually smaller, and in an alloy it also counts how the atoms share the space.", "Our own script averages the atoms' charges, and gives any maximum of the density on a bond between two like atoms of a non-metal or metalloid to those atoms.", "The values leave out spin–orbit coupling.", "The remaining notes are on the crystal's structure and ground state.", "The gap in r²SCAN+rVV10 is typically 20 to 30% too narrow, by our tests.", "With spin–orbit coupling a gap in r²SCAN+rVV10 is usually too narrow, so it needn't be nearer the real one than the gap without."], "structure": {"cell": {"a": 3.66, "c": 21.217}, "sites": [["Hf", "3a", 0, 0, 0], ["H", "3a", 0, 0, 0.3401], ["Se", "3a", 0, 0, 0.5885], ["I", "3a", 0, 0, 0.7665]], "relaxed_in": "r²SCAN+rVV10", "starting_structure": "a calculated one from the Alexandria database"}, "values": {"mean_charges_e": {"Hf": 2.02, "H": -0.58, "Se": -0.95, "I": -0.49}, "mean_basin_volumes_Å3": {"Hf": 12.6, "H": 6.0, "Se": 29.7, "I": 33.8}}, "ground_state": {"method": "r²SCAN+rVV10", "program": "our DFT code", "energy_above_hull_meV_per_atom": 0, "magnetic_order": "none"}, "run_times": {"this_property": ["Our DFT code, r²SCAN+rVV10 single point with Bader charges (4 atoms, 500 k-points): 21 s on 4 vCPUs (Intel Xeon)."]}}